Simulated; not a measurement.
{"formula": "Ta2Ir2InSb", "space_group": "I-42d", "property": "infrared spectrum", "method": {"name": "r²SCAN, from the harmonic vibrations at Γ and the Born charges", "program": "dft", "known_error": "In our tests of r²SCAN on 200 measured infrared and Raman lines of 41 crystals, half of the frequencies were within 1.6% and nine in ten within 7%, soft ones worst, but no intensity was compared with a measurement."}, "notes": ["By symmetry, the optical modes are 2A1 + 4B1, seen in Raman spectra alone; 4B2 + 10E, seen in both Raman and infrared spectra; and 3A2, seen in neither.", "Only a few kinds of bond are examined in naming a mode's motion, so it may also stretch others.", "The lines are at their harmonic, transverse frequencies. Stability away from Γ wasn't calculated. Intensities are areas, averaged over directions and for a mole of the formula as it's written. A relative one has the largest as 100, and is null where symmetry forbids the line. Brackets give the direction of the field that is absorbed. Only the main shares of the kinetic energy are given.", "The values leave out spin–orbit coupling.", "The remaining notes are on the crystal's structure and ground state.", "In an intermetallic compound, boride, carbide or silicide of a transition metal, the gap in r²SCAN can be too wide as well as too narrow."], "structure": {"cell": {"a": 6.189, "c": 12.402}, "sites": [["Ta", "8c", 0, 0, 0.2462], ["Ir", "8d", 0.2588, 0.25, 0.125], ["In", "4a", 0, 0, 0], ["Sb", "4b", 0, 0, 0.5]], "relaxed_in": "r²SCAN", "starting_structure": "a calculated one from the Open Quantum Materials Database"}, "values": {"infrared_active_lines": 14, "strongest_line_cm-1": 191, "its_intensity_km_per_mol": 613, "total_intensity_km_per_mol": 1905, "highest_polar_longitudinal_frequency_cm-1": 228, "lines": [{"frequency_cm-1": 97, "symmetry": "E (⊥ c)", "relative_intensity": 0, "raman_active": true, "kinetic_energy": "Ir 52%, Sb 28%"}, {"frequency_cm-1": 99, "symmetry": "E (⊥ c)", "relative_intensity": 0, "raman_active": true, "kinetic_energy": "Ir 45%, In 40%"}, {"frequency_cm-1": 114, "symmetry": "B1", "relative_intensity": null, "raman_active": true, "kinetic_energy": "Ta 58%, In 30%"}, {"frequency_cm-1": 117, "symmetry": "E (⊥ c)", "relative_intensity": 1, "raman_active": true, "kinetic_energy": "Ta 58%, Sb 24%, In 16%"}, {"frequency_cm-1": 126, "symmetry": "B2 (∥ c)", "relative_intensity": 1, "raman_active": true, "kinetic_energy": "Ir 52%, Sb 25%, In 20%"}, {"frequency_cm-1": 130, "symmetry": "B1", "relative_intensity": null, "raman_active": true, "kinetic_energy": "Ir 51%, Sb 30%, In 15%"}, {"frequency_cm-1": 131, "symmetry": "E (⊥ c)", "relative_intensity": 0, "raman_active": true, "kinetic_energy": "Ta 71%, Ir 27%"}, {"frequency_cm-1": 140, "symmetry": "E (⊥ c)", "relative_intensity": 0, "raman_active": true, "kinetic_energy": "Ta 70%, Ir 28%"}, {"frequency_cm-1": 149, "symmetry": "A1", "relative_intensity": null, "raman_active": true, "kinetic_energy": "Ta 66%, Ir 34%"}, {"frequency_cm-1": 150, "symmetry": "A2", "relative_intensity": null, "raman_active": false, "kinetic_energy": "Ta 66%, Ir 34%"}, {"frequency_cm-1": 151, "symmetry": "A1", "relative_intensity": null, "raman_active": true, "kinetic_energy": "Ir 66%, Ta 34%"}, {"frequency_cm-1": 152, "symmetry": "A2", "relative_intensity": null, "raman_active": false, "kinetic_energy": "Ir 66%, Ta 34%"}, {"frequency_cm-1": 158, "symmetry": "E (⊥ c)", "relative_intensity": 76, "raman_active": true, "kinetic_energy": "Ta 62%, Ir 16%"}, {"frequency_cm-1": 159, "symmetry": "B2 (∥ c)", "relative_intensity": 35, "raman_active": true, "kinetic_energy": "Ta 59%, In 19%, Ir 17%"}, {"frequency_cm-1": 182, "symmetry": "A2", "relative_intensity": null, "raman_active": false, "kinetic_energy": "Ir 100%"}, {"frequency_cm-1": 191, "symmetry": "E (⊥ c)", "relative_intensity": 100, "raman_active": true, "kinetic_energy": "In 48%, Ir 36%"}, {"frequency_cm-1": 194, "symmetry": "B2 (∥ c)", "relative_intensity": 50, "raman_active": true, "kinetic_energy": "Ir 49%, In 44%"}, {"frequency_cm-1": 200, "symmetry": "B1", "relative_intensity": null, "raman_active": true, "kinetic_energy": "In 51%, Ir 35%"}, {"frequency_cm-1": 201, "symmetry": "E (⊥ c)", "relative_intensity": 10, "raman_active": true, "kinetic_energy": "In 50%, Ir 23%, Ta 22%"}, {"frequency_cm-1": 205, "symmetry": "B2 (∥ c)", "relative_intensity": 17, "raman_active": true, "kinetic_energy": "Sb 50%, Ir 44%", "motion": "stretches Ir–Sb"}, {"frequency_cm-1": 209, "symmetry": "B1", "relative_intensity": null, "raman_active": true, "kinetic_energy": "Sb 58%, Ta 27%", "motion": "stretches Ir–Sb"}, {"frequency_cm-1": 212, "symmetry": "E (⊥ c)", "relative_intensity": 20, "raman_active": true, "kinetic_energy": "Sb 50%, Ta 24%, Ir 17%", "motion": "stretches Ir–Sb"}, {"frequency_cm-1": 214, "symmetry": "E (⊥ c)", "relative_intensity": 0, "raman_active": true, "kinetic_energy": "Sb 59%, Ta 22%, Ir 17%", "motion": "stretches Ir–Sb"}]}, "ground_state": {"method": "r²SCAN", "program": "dft", "energy_above_hull_meV_per_atom": 0, "magnetic_order": "none"}, "notes_on_the_results": {"notes": ["The Born charges, as means over directions and each element's atoms, are 4.26 for Ta, −6.11 for Ir, 1.43 for In and 2.27 for Sb."]}, "run_times": {"this_property": ["r²SCAN DFPT Γ-point phonons, permittivity and Born charges with their ground state (12 atoms, 5×5×5 k-mesh, further k-points of its own for the field's response): 2.5 min on 16 vCPUs (Intel Xeon)."]}}